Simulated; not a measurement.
{"formula": "CaGa2Se4", "space_group": "I422", "property": "point defect", "of": {"defect": "interstitial H"}, "method": {"name": "r²SCAN+rVV10 supercell at one k-point, searched from several starting structures in PBEsol, corrected for its size, and set against HSE06's band edges", "program": "VASP 6.6.1, with our DFT code for the band edges and the permittivity, and pydefect 0.10.1 for the correction", "known_error": "Hydrogen's levels were 0.07 eV from measured ones on average in eight semiconductors; formation energies were 0.5 eV off for Schottky and Frenkel pairs, nearly all in halides, and a like calculation of neutral oxygen vacancies was 0.8 eV off."}, "notes": ["Charges from +1 to −3 were calculated, in a supercell of 56 atoms whose images lie 12.3 Å apart. There, at one mean-value k-point, away from Γ, VASP relaxed twelve defect structures with PBEsol, and then, with r²SCAN+rVV10, the best at each charge that the defect held. A relaxation stops, often at its first step in the second functional, once it is predicted to gain under 4 meV more in the first or 8 meV in the second, and that gain is counted. One that runs out of steps may have up to 50 meV left. The size correction (after Kumagai and Oba) uses a static permittivity of 11.6 to 18.2 by axis.", "H₂ is taken as no richer than at 1000 K and 1 bar, and all else is at 0 K.", "The remaining notes are on the crystal's structure and ground state.", "The gap in r²SCAN+rVV10 is typically 20 to 30% too narrow, by our tests."], "caution": "Some of these results are doubtful; see the notes after them.", "values": {"host_band_gap_eV": 2.63, "stable_charges": [1, -1], "transition_levels": [{"charges": "+1/-1", "above_valence_band_eV": 1.7, "below_conduction_band_eV": 0.92}], "formation_energy_with_fermi_level_at_valence_band_top_eV": {"+1": 0.39, "-1": 3.79, "-2": 7.12}, "formation_energy_with_fermi_level_in_mid_gap_eV": 1.7, "growth_for_these_energies": {"favours_the_defect": "most", "chemical_potentials_from_elements_at_0_K_eV": {"H": -0.71}, "in_equilibrium_with": ["H₂ gas at 1000 K and 1 bar"]}}, "structure": {"cell": {"a": 7.487, "c": 6.196}, "sites": [["Ca", "2a", 0, 0, 0], ["Ga", "4c", 0, 0.5, 0], ["Se", "8j", 0.1749, 0.6749, 0.25]], "relaxed_in": "r²SCAN+rVV10", "starting_structure": "a calculated one from the Alexandria database"}, "ground_state": {"method": "r²SCAN+rVV10", "program": "our DFT code", "energy_above_hull_meV_per_atom": 34, "magnetic_order": "none"}, "notes_on_the_results": {"notes": ["Aligned by the mean electrostatic potential, HSE06's valence-band top lies 0.27 eV below r²SCAN+rVV10's, and its conduction-band bottom 0.32 eV above r²SCAN+rVV10's, whose gap is 2.04 eV with the supercell's settings. Unless it is said below, a deep level stays put while those edges move, so its depth changes by that edge's shift.", "The level (+1/−1) takes more than one electron at once (negative U), and there the charge 0 lies 0.60 eV higher with its electron self-trapped (and its self-interaction taken out).", "At a charge of +1, it has 1 Se at 1.49 Å. At a charge of −1, it has 2 Ca at 2.08 Å, and 2 Ca atoms have moved 1.0 Å towards it.", "These further numbers aren't settled. The distortion that traps the electron costs 0.83 eV, so that its light would peak at 1.47 eV.", "With the Fermi level at the valence-band top, the formation energy is 2.69 eV at a charge of 0 and 10.55 eV at −3. By these runs those charges are never stable, and in a larger cell the defect may not keep −3.", "At a charge of −2, where it isn't stable, the last carriers may be the band's own, which only so small a cell holds near the defect. Only its likeliest places were calculated, so a lower one may have been missed. Only the nearest neighbours are listed, so longer bonds may be left out. HSE06 often makes so wide a gap too narrow, by a few tenths of an eV or, in the widest, by over 2 eV, so levels may lie further from one edge or both than is given, and one just inside the true gap may be missed. The edges' error also passes into the formation energies of charged states, and of those with a shallow or localised carrier.", "The remaining notes are on the crystal's structure and ground state.", "The crystal lies 34 meV per atom above another structure of this formula, a measured one (COD 1537523) in space group Fddd."]}, "run_times": {"this_property": ["Our DFT code, r²SCAN single point, 2 runs (7 atoms): 6 s (45 k-points) and 11 s (6×6×6 k-mesh) on 4 vCPUs (AMD EPYC).", "Our DFT code, r²SCAN single point with band energies, 4 runs (7 atoms): from 4 s (5×5×5 k-mesh, bands at 4 k-points) to 14 s (45 k-points, bands at 61 k-points) on 4 vCPUs (AMD EPYC), summing to 35 s.", "Our DFT code, HSE06 single point with band energies (7 atoms, 45 k-points, bands at 6 k-points): 69 s on 16 vCPUs (Intel Xeon).", "Our DFT code, r²SCAN DFPT Γ-point phonons, permittivity and Born charges with their ground state (7 atoms, 5×5×5 k-mesh, further k-points of its own for the field's response): 53 s on 16 vCPUs (Intel Xeon).", "pydefect, finite-size charge corrections, 22 runs: 2 to 3 s each on 4 vCPUs, summing to 49 s.", "Its runs, timed or not, include those on the perfect crystal, and any on an element, but not those behind its hull of competing phases."]}}